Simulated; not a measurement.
{"molecule": "AsOCl", "what": "The cross section and rate for the ionisation of chlorooxoarsenic by electrons, with its polarisability, in the gas", "formula": "AsClO", "about": "Each species is calculated as one molecule in vacuum, in its lowest form found. Molecules are chosen to fill series, and some have never been made.", "series": ["The ions of MOCl, in the gas", "The ions of As(O)X, in the gas", "The ions of AsOₙCl, in the gas", "The ions of AsOClₙ, in the gas"], "method": {"structure": "The lowest form found of the neutral, a singlet, from starts that the learned potential OrbMol-v2 proposed. It was relaxed in ωB97X-D3(BJ), in PySCF.", "cross_section": "The binary-encounter-Bethe (BEB) model of Kim and Rudd (Phys. Rev. A 50, 3954), a formula with no fitted constant, on the binding and kinetic energies of Hartree–Fock orbitals from PySCF 2.15.1. Those are in def2-TZVP. The level with the largest share (77%) of the orbital that ωB97X-D3(BJ)'s ion lacks is moved to ωB97M-V's vertical ionisation energy, as is any that lies above that, and the others keep Hartree–Fock's energies, which are often too deep. The rates depend strongly on those levels, so they're rougher than the peak. It's the total over all the ions that a collision gives, but leaves out excitation followed by autoionisation. Orbitals of like energies are listed together. Atoms beyond Ne have that basis uncontracted, and SBKJC core potentials, after Huo and Kim (Chem. Phys. Lett. 319, 576). Ionisation from those cores is left out.", "on_G₀W₀'s_levels": "The same sum, on ωB97X-D3(BJ)'s orbitals in that basis, with their binding energies from PySCF's G₀W₀ (density-fitted, by analytic continuation), and with no level moved. Each estimates a band of the photoelectron spectrum, without spin–orbit coupling, though beyond about 20 eV a real band often breaks up into satellites. Levels that DFT puts deeper than 40 eV only keep DFT's energies, and are marked so. A level's make-up is Löwdin's, in the free atoms' orbitals.", "dipole_and_polarisability": "ωB97M-V without its VV10 term, in PySCF, with all electrons in x2c-TZVPPall and diffuse functions. The polarisability is the electronic part alone, from the dipole in small static fields."}, "checks_against_measurements": ["On 13 measured peak cross sections of main-group molecules (etchants, CO2 and halides of Si, Ga, Ge and Sn), BEB on Hartree–Fock's levels is off by a mean of 1.54 Å² (20.6%), and it misses the limits that were set beforehand (20% in values, 50% in their differences, and 85% of those with the right sign). Its mean signed error is -9.8%, and its largest is 3.71 Å². Its differences between related molecules are 38% off, and 10 of the 11 that are clearly not zero have the right sign. On those 13, BEB on G₀W₀'s levels is off by 22.7%, and misses the limits too. On 7 more (alcohols, oxides of nitrogen and C2H2), which are too few to judge, the two are off by 12.5% and 20.6%, or 16.1% and 19.5% with a rough value for SiMe4.", "The rates, and the cross sections away from the peak, aren't checked.", "On 240 measured photoelectron bands up to 20 eV, of 50 small closed-shell molecules with no metal (matched in order), G₀W₀ is off by a mean of 0.24 eV (1.6%) and at most 1.0 eV, which passes the limit of 3% that was set beforehand. On 58 measured first bands of closed shells, many with heavy atoms, G₀W₀ is off by a mean of 0.15 eV (1.3%) and at most 0.5 eV, which passes the limit of 3% that was set beforehand. Radicals' aren't checked.", "On 16 measured polarisabilities (of hydrides, halides, three metallocenes and OsO4), ωB97M-V is off by a mean of 0.31 Å³ (3.6%), which passes the limit of 6% that was set beforehand, as do its trends. It had no case like this one, so this counts as unchecked."], "vertical_ionisation_energy_eV": {"ωB97M-V": 10.94, "PBE0-D3(BJ)": 10.86, "r²SCAN-D4": 10.84, "B2GP-PLYP-D3(BJ)": 11.19, "CCSD(T)": 11.06}, "Hartree–Fock_orbitals_[binding_eV,kinetic_eV,electrons]": [[11.8, 34.3, 2, "moved to the ionisation energy"], [12.7, 34.3, 4], [14.1, 31.9, 2], [14.9, 40.5, 2], [15.8, 39.8, 2], [20.9, 28.8, 2], [30.1, 15.5, 2], [35.7, 67.8, 2], [559.9, 794.7, 2]], "BEB_cross_section_Å²": {"12 eV": 0.108, "15 eV": 0.801, "20 eV": 2.53, "30 eV": 4.98, "50 eV": 7.04, "70 eV": 7.53, "100 eV": 7.37, "200 eV": 5.87, "500 eV": 3.45, "1000 eV": 2.09}, "its_peak": {"eV": 76, "Å²": 7.54}, "BEB_rate_coefficient_for_Maxwellian_electrons_m³_per_s": {"kT = 2 eV": {"value": 1.1e-16, "with_the_methods'_highest_and_lowest_ionisation_energies": [1e-16, 1.2e-16]}, "kT = 3 eV": {"value": 1.1e-15, "with_the_methods'_highest_and_lowest_ionisation_energies": [1.1e-15, 1.2e-15]}, "kT = 5 eV": {"value": 8.6e-15, "with_the_methods'_highest_and_lowest_ionisation_energies": [8.4e-15, 8.8e-15]}, "kT = 10 eV": {"value": 4.9e-14, "with_the_methods'_highest_and_lowest_ionisation_energies": [4.8e-14, 4.9e-14]}}, "on_G₀W₀'s_levels": {"G₀W₀_levels_[binding_eV,kinetic_eV,electrons,make-up]": [[11.1, 43.4, 2, "48% O 2p, 29% Cl 3p"], [11.9, 34.4, 4, "69% Cl 3p, 27% O 2p"], [13.4, 33.4, 2, "41% O 2p, 29% As 4p"], [13.6, 38.3, 2, "45% O 2p, 24% Cl 3p"], [14.4, 37.4, 2, "39% O 2p, 35% Cl 3p"], [19.0, 28.4, 2, "48% As 4s"], [25.5, 16.7, 2, "82% Cl 3s"], [30.1, 65.7, 2, "69% O 2s"], [523.4, 793.9, 2, "100% O 1s", "DFT's"]], "BEB_cross_section_Å²": {"12 eV": 0.0898, "15 eV": 1.07, "20 eV": 3.01, "30 eV": 5.69, "50 eV": 7.9, "70 eV": 8.36, "100 eV": 8.13, "200 eV": 6.43, "500 eV": 3.76, "1000 eV": 2.27}, "its_peak": {"eV": 74, "Å²": 8.37}, "BEB_rate_coefficient_for_Maxwellian_electrons_m³_per_s": {"kT = 2 eV": 1.4e-16, "kT = 3 eV": 1.4e-15, "kT = 5 eV": 1e-14, "kT = 10 eV": 5.6e-14}, "agreement": "Its first level, at 11.08 eV, is 1% above ωB97M-V's vertical ionisation energy. Its peak is 11% above that on Hartree–Fock's levels, and its rate at kT = 3 eV is 22% above theirs."}, "in_ωB97M-V": {"dipole_moment_D": 2.86, "mean_polarisability_Å³": 6.86}, "atoms_in_ωB97X-D3(BJ)_Å": "As 0.000 0.000 0.000; O 0.919 0.219 -1.289; Cl 1.090 -1.365 1.305", "run_times": ["ωB97X-D3(BJ) relaxations of a neutral species, with its vibrations, and its single points in four functionals and with spin–orbit coupling, and its ions at that structure, its Hartree–Fock orbitals and its dipole in small fields, in PySCF (3 atoms): 218 s on 4 vCPUs (Intel Xeon).", "ωB97X-D3(BJ) single points of a neutral and its cation, with the neutral's Hartree–Fock orbitals and G0W0 levels, in PySCF (3 atoms): 26 s on 4 vCPUs (AMD EPYC)."]}